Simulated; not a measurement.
{"step": "Ta(N(CH3)2)5* + H* → Ta(N(CH3)2)4* + HN(CH3)2*", "face": "ε-TaN(10-11)", "about": "Part of a network of reactions for the thermal atomic layer deposition of TaN on itself. The slab was cut from the crystal at rev-vdW-DF2's lattice (a = 5.210, c = 2.913 Å), and is 9.2 Å thick, with its lowest 58% of atoms held and N outermost. In rev-vdW-DF2 it had the lowest surface energy of 12 endings with the film's own formula, of 4 low-index faces that aren't polar, each in its smallest cell. In rev-vdW-DF2's tests of this slab with Cl, CO and an adatom, a finer k-mesh than the energies' moved an energy of adsorption by up to 0.02 eV (0.7%), a wider cell (where the site was the same) by 0.006 eV (0.3%), and more held layers by 0.03 eV (1.1%), where the percentages are of those energies' mean size. Vibrations are taken on a rigid slab, so by the reduced mass the stretch of a bond to one of its N, other than H's, can be a quarter or more too low. The film is taken to be this form of the crystal, though it may grow in another, or be amorphous.", "method": "Plane-wave PAW DFT in our DFT code. rev-vdW-DF2 made the structures and vibrations, from starts that learned potentials proposed, and r²SCAN+rVV10, optB88-vdW and RPBE are single points on those structures. optB88-vdW is close kin to rev-vdW-DF2, so their agreement shows little, and RPBE has no dispersion, so it binds large fragments too weakly. A star marks what is adsorbed. Each fragment is alone in its cell on a clean face, where a film that grows is crowded and rough. Energies are electronic, with no zero-point energy unless they say so. The slab is Ta84N84, with its lowest 98 atoms held, in a cell of 1.96 nm² by 27.5 Å, with a dipole correction. Its k-mesh is 2×2 shifted for structures and 2×2 shifted for energies, which are extrapolated from a Gaussian smearing of 0.2 eV. Each energy had a search for lower electronic states. rev-vdW-DF2's also tested for a magnet, and the other methods have spin only where it found one. Wavenumbers are with the slab held still, so by the reduced mass the stretch of a bond to one of its atoms is too low, by up to about half where that atom is much the lighter. Reactants and products are each at their lowest found, and apart, from runs that aren't among those timed here. For a metal complex that any cycle doses, a whole silane, H2, O2, O3 and N2O, that is only among the forms in which it lands from the gas. Atoms count as bonded within 1.22 times the sum of their covalent radii plus 0.1 Å, and hollows of different stacking aren't told apart.", "search": "The learned potential PET-MAD began 18 scans and 40 guesses with the bonds half made, and refined the lowest, which it also tried at 24 other places. Another learned potential climbed from 32 copies of the lowest tops. A second search began from a low pose of Ta(N(CH3)2)5* that DFT had relaxed. DFT tried 6 of the lowest paths, and a lower one may exist. Moves between sites and conformers are taken to be faster than the step. One calculator jumped between all these structures, which is the likely cause of any warning on its trajectory's energy.", "known_errors": ["Against 15 barriers of small molecules on Ru, Rh, Ir and NiAl, derived from measurements (three are those of functionals that match molecular beams, one of them RPBE), the mean absolute error was 0.41 eV (46% of the mean size) in rev-vdW-DF2, 0.50 (55%) in r²SCAN+rVV10, 0.35 (39%) in optB88-vdW and 0.16 (18%) in RPBE. On average rev-vdW-DF2 put the 7 from the gas 0.56 eV (77%) too low, the 5 splittings on the surface 0.29 eV (31%) too low and the 3 recombinations 0.28 eV (22%) too high. In rev-vdW-DF2, 29 differences between them of over 0.2 eV (0.87 on average) were 58% off, and 86% had the right sign. So rev-vdW-DF2 missed our pass mark (0.2 eV and 25%, with differences under 50% off and 85% right in sign). RPBE met it. Trends between faces are barely tested. No measured case had a halogen, a precursor or a large ligand, or was on Mo or a silicide.", "In all 26 whole reactions that were checked against tabulated enthalpies (of metal halides, carbonyls and RuO₄), all four methods put the way from the gaseous precursor to the film too far uphill, by a mean 1.6 to 1.9 eV a molecule (47% to 57% of the mean size). Their spread doesn't show this error, and how it's shared among the steps is unknown.", "A random 162 steps were searched again on PET-MAD alone, about three times as hard and from another seed. In rev-vdW-DF2 its top was over 0.1 eV lower (about 14% of a typical barrier) in 24, and that much higher in 11. Only 10 of the lower ones were converged saddles that lead to the products, and those were at most 0.5 eV lower.", "As a test of the program alone, VASP made r²SCAN+rVV10 single points on the same structures for 1099 steps of smaller fragments without spin. Its barriers differed from our DFT code's by a mean 0.004 eV (0.6% of their mean size), and by at most 0.03."], "outcome": "On the lowest proposed path DFT couldn't converge this step's saddle, so the barrier is only an estimate, which may be too high or too low. The top is no stationary point: DFT relaxed it with its reacting coordinates held where PET-MAD's path was highest, and with springs on any other bond within the adsorbate that was about to part. ", "reaction_energy_eV": {"rev-vdW-DF2": -1.59, "r²SCAN+rVV10": -1.6, "optB88-vdW": -1.63, "RPBE": -2.1, "range": "0.51 eV, 29% of their mean size (0.04 eV without RPBE)", "signs": "agree"}, "in_rev-vdW-DF2": {"apart": {"Ta(N(CH3)2)5*": "Ta to 1 N and 2 Ta; N to 1 Ta (×2); C to 1 Ta; H to 1 Ta", "H*": "H to 2 Ta", "Ta(N(CH3)2)4*": "Ta to 1 N and 4 Ta; N to 1 Ta (×2)", "HN(CH3)2*": "N to 1 Ta"}, "at_the_top": {"bonds_to_the_slab_Å": {"Ta1–N(s)": [2.13], "Ta1–Ta(s)": [3.45, 3.65], "N24–Ta(s)": [2.16], "C34–Ta(s)": [2.71], "H35–Ta(s)": [2.21], "C38–Ta(s)": [2.75], "H41–Ta(s)": [2.23], "H47–Ta(s)": [2.0]}, "own_bonds_Å": {"Ta1–N6": 2.27, "C2–N6": 1.45, "N6–C7": 1.47, "Ta1–N15": 2.04, "C11–N15": 1.46, "N15–C16": 1.45, "Ta1–N24": 2.61, "C20–N24": 1.48, "N24–C25": 1.48, "Ta1–N33": 2.08, "C29–N33": 1.47, "N33–C34": 1.45, "Ta1–N42": 2.04, "C38–N42": 1.46, "N42–C43": 1.47}, "bader_charge_e": -0.27, "bader_charges_e": {"Ta1": 2.51, "C2": 0.32, "N6": -1.03, "C7": 0.31, "C11": 0.34, "N15": -1.1, "C16": 0.35, "C20": 0.31, "N24": -1.18, "C25": 0.29, "C29": 0.33, "N33": -1.09, "C34": 0.25, "C38": 0.25, "N42": -1.1, "C43": 0.32}, "work_function_eV": {"clean": 4.27, "with_it": 3.36}, "d_band_centre_of_the_bonded_atoms_when_clean_eV": 0.88, "largest_move_of_a_slab_atom_Å": 0.19, "wavenumbers_cm-1": "964i 37 46 58 65 76 91 104 115 125 145 151 161 177 180 185 191 210 213 217 228 233 244 252 254 263 277 289 294 302 305 311 324 338 344 350 373 378 384 401 423 426 432 444 514 525 529 535 542 781 891 900 924 936 948 1000 1004 1005 1029 1033 1049 1051 1059 1060 1069 1077 1092 1096 1100 1104 1110 1119 1120 1122 1127 1187 1191 1192 1216 1224 1226 1328 1332 1341 1365 1377 1383 1387 1392 1394 1397 1405 1406 1410 1414 1423 1425 1429 1432 1433 1439 1442 1447 1453 1454 1456 1459 1463 1467 1512 1517 2575 2582 2694 2752 2807 2841 2855 2861 2863 2868 2874 2889 2898 2898 2907 2909 2916 2917 2917 2918 2929 2953 2993 3004 3032 3048 3069 3071 3075 3094"}}, "notes": ["Whatever has over nine atoms other than H is in a wider cell than the rest. Each energy is taken against its own cell's clean slab."], "run_times": ["a search for a fragment's poses with the learned potential PET-MAD (214 atoms): 3,731 s on 16 vCPUs (Intel Xeon).", "a search for a step's saddles with the learned potential PET-MAD, 2 runs (215 atoms): 7,166 to 9,240 s each on 16 vCPUs (AMD EPYC, Intel Xeon).", "rev-vdW-DF2 search for a saddle and its ends in our DFT code, with the learned potential PET-MAD choosing the steps, 2 runs (215 atoms): 13,607 to 28,019 s each on 16 vCPUs (AMD EPYC).", "rev-vdW-DF2 relaxation of a slab in our DFT code (168 atoms): 202 s on 16 vCPUs (Intel Xeon).", "a run of our DFT code that needed more memory, 2 runs (168 to 215 atoms): 312 to 323 s each on 16 vCPUs (AMD EPYC).", "rev-vdW-DF2 single point on a slab in our DFT code, with a search for lower electronic states, 2 runs (168 to 215 atoms): 890 to 906 s each on 32 vCPUs (AMD EPYC, Intel Xeon).", "r²SCAN+rVV10 single point on a slab in our DFT code, with a search for lower electronic states, 2 runs (168 to 215 atoms): 907 to 1,000 s each on 16 vCPUs (Intel Xeon).", "optB88-vdW single point on a slab in our DFT code, with a search for lower electronic states, 2 runs (168 to 215 atoms): 230 to 496 s each on 16 vCPUs (AMD EPYC, Intel Xeon).", "RPBE single point on a slab in our DFT code, with a search for lower electronic states, 2 runs (168 to 215 atoms): 216 to 431 s each on 16 vCPUs (AMD EPYC, Intel Xeon).", "rev-vdW-DF2 single point on a slab in our DFT code, with a search for lower electronic states (168 atoms): 192 s on 16 vCPUs (AMD EPYC).", "searches for saddles and their ends with a learned potential, and not DFT (215 atoms): 40 s on one shared H100.", "rev-vdW-DF2 force constants of an adsorbate by finite differences in our DFT code, 8 runs (215 atoms): 2,686 to 11,841 s each on 16 vCPUs (AMD EPYC, Intel Xeon)."]}